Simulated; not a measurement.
{"formula": "Pt2B", "space_group": "P6_3/mmc", "property": "relaxed structure and ground state", "method": {"name": "HSEsol", "program": "dft", "in_general": "The crystal is relaxed with density functional theory in a plane-wave PAW code, using HSEsol, a hybrid of PBEsol with a quarter of exact exchange at short range, with spin. DFT starts from a learned potential's guess (PET-MAD or PET-OMat) where that lies near the starting structure, and from the starting structure too where the guess goes far. A few collinear magnetic orders are tried wherever a moment survives, and the relaxation keeps the starting symmetry unless such an order lowers it. All this is at 0 K, for perfectly ordered crystals, without zero-point energy, spin–orbit coupling, a Hubbard U or long-range dispersion forces. Here r²SCAN relaxes each crystal first and searches its magnetic orders. HSEsol then relaxes it again on a coarser k-mesh, and its energy is corrected to the usual mesh by the change that r²SCAN shows between the two. In HSE06, where we tested it, that leaves an error of about 2 meV per atom in an insulator, and up to 20 in a metal. Where both functionals give a crystal no moments and a gap of over 0.15 eV, and r²SCAN shows that the coarser mesh displaces its structure, that is corrected in the same way.", "caveats": ["HSEsol keeps HSE06's screening length, which HSE06's authors chose partly by its agreement with 13 solids' measured band gaps."]}, "notes": ["HSEsol began from r²SCAN's result, and ran on a coarser k-mesh. Its energy is corrected to the usual mesh by the change that r²SCAN shows between the two, which in a metal leaves it uncertain by 5 to 20 meV per atom."], "values": {"volume_Å3_per_atom": 12.39, "density_g_per_cm3": 17.91, "formation_energy_eV_per_atom": -0.259, "band_gap_eV": 0.0, "magnetic_order": "ferromagnetic", "net_spin_moment_μB_per_formula_unit": 0.15, "largest_atomic_spin_moment_μB": 0.05}, "structure": {"cell": {"a": 2.889, "c": 10.288}, "sites": [["Pt", "4f", "1/3", "2/3", 0.6158], ["B", "2c", "1/3", "2/3", 0.25]], "relaxed_in": "HSEsol", "starting_structure": "a calculated one from the Materials Project", "before_relaxation": {"space_group": "P6_3/mmc", "cell": {"a": 2.928, "c": 10.357}, "sites": [["Pt", "4f", "1/3", "2/3", 0.6162], ["B", "2c", "1/3", "2/3", 0.25]]}}, "notes_on_the_results": {"notes": ["Relaxed Pt₂B: space group P6_3/mmc, 6 atoms in the primitive cell, 12.39 Å³ per atom, 17.91 g/cm³", "Neighbours: Pt has 3 B at 2.16 Å and 10 Pt (1 at 2.76, 6 at 2.89 and 3 at 2.91 Å). B has 6 Pt at 2.16 Å [BPt₆ trigonal prism].", "Formation energy: −0.259 eV per atom, from fcc Pt (space group Fm-3m, ferromagnetic in the lowest state that our search found in HSEsol, unlike the real metal) and α-rhombohedral B (space group R-3m).", "Magnetism: ferromagnetic, with a net moment of 0.15 μB per formula unit (μ₀M = 0.048 T). The moments within atomic spheres, whose radii are about 0.4 of each atom's shortest bond and so grow with it, are Pt 0.05 μB. r²SCAN gives smaller moments or none. These came from a start with parallel high spins in HSEsol, which ended 1 meV per atom below its run from r²SCAN's state, before any atom moved. Opposed spins of that size weren't tried, so they may lie lower.", "r²SCAN had relaxed the crystal to 12.79 Å³ per atom.", "Band gap (HSEsol): none, so it is a metal."], "on_the_method": {"caveats": ["This is the hexagonal structure that was first published. A later study finds Pt₂B to be monoclinic."]}}, "run_times": {"this_calculation": ["r²SCAN single point, 11 runs (6 atoms): from 3 s (243 k-points) to 10 s (1,445 k-points, spin-polarised) on 4 vCPUs, summing to 75 s.", "r²SCAN relaxation, 2 runs (6 atoms): 13 s (676 k-points, 6 steps) and 16 s (1,445 k-points, 4 steps) on 4 vCPUs (Intel Xeon Platinum 8488C).", "HSEsol single point, 3 runs (6 atoms, 243 k-points): from 12 s to 44 s (spin-polarised) on 16 vCPUs (AMD EPYC), summing to 91 s.", "HSEsol relaxation, 2 runs (6 atoms, 243 k-points, 6 steps): 57 s and 4.8 min (spin-polarised) on 16 vCPUs (AMD EPYC).", "Together these used 2.0 vCPU-hours."]}}